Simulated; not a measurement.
{"material": "amorphous Ta₇₃Zn₁₈W₉ oxide", "family": "optical oxide films and glasses", "design": {"base": "Ta", "second": "W", "second_percent": 9, "third": "Zn", "third_percent": 18, "fourth": null, "fourth_percent": 0}, "nominal_atomic_percent": {"O": 69.47, "Ta": 22.29, "W": 2.75, "Zn": 5.5}, "method": "One cell of this glass, which learned potentials quenched from the melt and DFT then relaxed. One cell's values scatter about the glass's. Springs kept the hot anions from pairing. So fast a quench leaves more disorder than a real glass has, and the composition may really crystallise or unmix. VASP then calculated the cells in r²SCAN+rVV10 at one k-point, without spin. A cell counts as relaxed if no force is over 0.15 eV/Å. A learned potential proposes how the ions follow a strain or a field, and directions in which it slides are pinned. That can leave one cell's modulus a fifth too high. The moduli are Voigt's averages, an upper bound. Neighbours are counted within 1.32 times the cation's usual distance to its three nearest anions, and their means are over the cations. The mean bond length averages each kind of bond's median. The formation energy is from the elements' crystals and molecules, whose runs had their own cutoff and k-meshes, with no correction. The electrons' responses are plain r²SCAN's. The spectrum is of independent electrons on a finer mesh, with the empty bands raised by HSE06's shift. Tauc's line is fitted where α is 30,000 to 200,000 per cm, and no gap is given where it ends well below the cells' lowest transitions. The index is at 633 nm, from ε∞ in a finite field, with that spectrum's dispersion.", "check_against_measurements": {"summary": "Against measurements on dense films and bulk glasses of oxides and oxynitrides, this method's mean error, and its root-mean-square error in a change, were: density 1% low and 5% (45 cases); Young's modulus 18% low and 21% (29 cases); index 1% high and 3% (34 cases); dielectric constant κ 3% low and 37% (76 cases); Tauc gap 13% low and 23% (31 cases, and 1 with no value). Over amorphous materials of all sorts, they were 1% high and 2% for 50 bond lengths, and 1% high and 13% for 53 coordination numbers. No formation energy or thermal conductivity was compared.", "properties": {"density": {"bar": "met", "least_change_taken_as_resolved": "12%"}, "Young's modulus": {"bar": "missed, with an error in a change of 21% (23% among films), against a bar of 11% and 64% for predicting no change", "least_change_taken_as_resolved": "26%"}, "refractive index": {"bar": "missed, with an error in a change of 4.1% among films, against a bar of 3.5% and 19% for predicting no change", "least_change_taken_as_resolved": "7%"}, "dielectric constant κ": {"bar": "missed, with an error in a change of 37% (45% among films), against a bar of 15% and 90% for predicting no change", "least_change_taken_as_resolved": "57%"}, "Tauc gap": {"bar": "missed, with an error in a change of 23%, against a bar of 9% and 39% for predicting no change", "least_change_taken_as_resolved": "26%"}, "mean bond length": {"bar": "missed, with an error in a change of 2.7% among films, against a bar of 2% and 22% for predicting no change", "least_change_taken_as_resolved": "4%"}, "mean coordination number": {"bar": "missed, with an error in a change of 13% (15% among films), against a bar of 10% and 69% for predicting no change", "least_change_taken_as_resolved": "17%"}}}, "atoms_in_the_cell": {"O": 69, "Ta": 22, "W": 3, "Zn": 5}, "density_g_per_cm3": 7.095, "youngs_modulus_gpa": 83.623, "mean_coordination": 5.3, "mean_bond_length_angstrom": 1.943, "formation_energy_ev_per_atom": -2.796, "static_dielectric_constant": 16.755, "refractive_index": 2.073, "tauc_gap_ev": 4.459, "bulk_modulus_gpa": 64.891, "shear_modulus_gpa": 32.532, "electronic_dielectric_constant": 4.114, "hse06_gap_between_levels_at_gamma_ev": 4.421, "failures": [], "structure_from_the_learned_potential": {"cubic_cell_side_angstrom": 11.238, "positions_angstrom": {"O": [[1.736, 4.849, 5.981], [4.548, 5.106, 4.779], [3.93, 4.65, 2.327], [1.772, 9.721, 7.051], [7.863, 10.583, 6.035], [9.656, 11.023, 4.039], [2.067, 9.079, 4.367], [5.913, 1.37, 4.929], [5.272, 0.082, 10.08], [10.287, 4.935, 6.092], [0.554, 2.418, 5.706], [2.002, 1.223, 7.688], [8.36, 6.517, 1.58], [6.018, 6.914, 6.344], [6.556, 10.017, 3.899], [4.545, 5.76, 8.703], [6.946, 6.343, 8.895], [1.616, 10.284, 9.599], [4.976, 8.538, 9.648], [5.989, 8.171, 0.896], [0.207, 4.491, 0.788], [8.133, 6.355, 4.711], [10.041, 5.242, 3.604], [8.512, 3.809, 1.628], [0.921, 0.388, 4.138], [8.699, 3.839, 8.447], [7.114, 1.979, 0.206], [4.889, 2.033, 2.489], [3.21, 3.414, 8.354], [10.911, 11.152, 6.716], [2.362, 5.233, 10.354], [9.409, 9.438, 8.83], [7.969, 9.985, 0.015], [8.682, 7.596, 10.589], [0.5, 7.281, 6.367], [1.488, 5.534, 3.053], [0.456, 3.702, 8.15], [10.595, 5.74, 9.623], [0.867, 7.236, 1.096], [8.094, 0.727, 9.349], [3.536, 3.053, 0.064], [5.406, 10.776, 1.515], [3.482, 7.326, 2.05], [9.331, 8.499, 5.531], [9.34, 6.681, 7.459], [6.959, 8.671, 8.039], [3.862, 11.035, 3.87], [3.639, 7.776, 7.169], [10.225, 2.381, 3.037], [11.123, 7.494, 3.857], [8.582, 8.927, 2.587], [3.319, 2.983, 5.607], [5.049, 5.566, 0.098], [7.548, 1.093, 2.709], [1.403, 9.377, 2.016], [9.04, 1.966, 5.682], [3.222, 9.527, 0.249], [1.2, 7.686, 9.962], [10.797, 9.813, 11.235], [6.084, 1.539, 7.653], [2.675, 6.816, 4.616], [9.591, 1.056, 0.502], [7.163, 4.114, 4.002], [2.083, 3.195, 3.233], [10.832, 0.455, 9.213], [5.744, 3.325, 9.618], [6.306, 4.145, 6.632], [6.182, 6.183, 2.894], [2.426, 0.862, 1.768]], "Ta": [[2.128, 10.766, 3.165], [5.622, 0.331, 3.378], [8.353, 7.684, 8.74], [3.284, 2.557, 1.844], [1.829, 3.122, 6.887], [3.957, 4.306, 9.778], [10.064, 6.642, 5.282], [0.715, 5.857, 10.933], [8.41, 9.727, 4.375], [10.164, 4.793, 8.005], [5.323, 7.426, 8.141], [2.133, 8.101, 6.089], [2.73, 4.732, 4.4], [1.545, 7.499, 3.013], [5.004, 9.746, 11.224], [6.32, 5.406, 5.265], [8.289, 5.238, 2.962], [6.384, 1.454, 9.492], [1.308, 9.079, 11.12], [7.883, 8.272, 0.969], [9.458, 10.836, 10.285], [10.463, 1.477, 4.666]], "W": [[8.377, 1.999, 1.443], [0.956, 11.089, 8.039], [4.783, 6.124, 1.75]], "Zn": [[6.888, 4.464, 8.475], [5.071, 2.579, 6.226], [9.352, 10.109, 7.053], [0.116, 4.013, 2.63], [7.413, 1.198, 6.198]]}}, "structure_relaxed_by_dft": {"cubic_cell_side_angstrom": 11.175, "positions_angstrom": {"O": [[1.694, 4.829, 5.922], [4.533, 5.133, 4.754], [3.912, 4.64, 2.312], [1.659, 9.638, 7.053], [7.796, 10.507, 6.042], [9.573, 10.951, 4.075], [2.017, 9.043, 4.356], [5.875, 1.364, 4.935], [5.214, 0.107, 10.063], [10.194, 4.807, 6.037], [0.525, 2.42, 5.678], [2.011, 1.223, 7.626], [8.331, 6.484, 1.561], [6.074, 6.916, 6.286], [6.486, 9.916, 3.903], [4.579, 5.755, 8.611], [6.978, 6.31, 8.906], [1.583, 10.283, 9.577], [5.047, 8.516, 9.575], [5.952, 8.067, 0.923], [0.202, 4.453, 0.733], [8.116, 6.343, 4.649], [10.02, 5.177, 3.575], [8.465, 3.8, 1.559], [0.891, 0.434, 4.09], [8.623, 3.694, 8.406], [7.118, 1.948, 0.226], [4.857, 2.019, 2.467], [3.23, 3.421, 8.262], [10.818, 0.017, 6.656], [2.302, 5.255, 10.204], [9.453, 9.374, 8.779], [7.818, 9.942, 11.144], [8.761, 7.611, 10.586], [0.512, 7.174, 6.358], [1.497, 5.506, 2.99], [0.482, 3.685, 8.151], [10.387, 5.73, 9.546], [0.862, 7.194, 1.056], [8.051, 0.727, 9.287], [3.486, 3.084, 0.038], [5.36, 10.683, 1.548], [3.472, 7.306, 2.065], [9.312, 8.432, 5.55], [9.304, 6.57, 7.362], [7.055, 8.61, 8.011], [3.827, 10.978, 3.88], [3.676, 7.798, 7.106], [10.081, 2.329, 2.972], [11.043, 7.445, 3.829], [8.579, 8.916, 2.575], [3.297, 2.985, 5.527], [4.973, 5.547, 0.068], [7.499, 1.05, 2.717], [1.405, 9.323, 1.989], [8.943, 1.98, 5.67], [3.221, 9.394, 0.202], [1.081, 7.669, 9.842], [10.702, 9.763, 0.039], [6.013, 1.546, 7.652], [2.639, 6.785, 4.585], [9.57, 1.019, 0.506], [7.154, 4.061, 3.994], [2.036, 3.164, 3.195], [10.748, 0.514, 9.178], [5.706, 3.334, 9.621], [6.278, 4.138, 6.609], [6.187, 6.119, 2.884], [2.402, 0.844, 1.711]], "Ta": [[2.111, 10.721, 3.148], [5.6, 0.335, 3.385], [8.421, 7.592, 8.729], [3.252, 2.544, 1.807], [1.825, 3.123, 6.845], [3.928, 4.336, 9.716], [10.027, 6.555, 5.269], [0.641, 5.842, 10.808], [8.333, 9.634, 4.402], [10.067, 4.679, 7.949], [5.368, 7.417, 8.058], [2.118, 8.055, 6.07], [2.732, 4.708, 4.355], [1.524, 7.465, 2.984], [5.013, 9.676, 11.169], [6.319, 5.372, 5.221], [8.266, 5.187, 2.921], [6.346, 1.467, 9.496], [1.279, 9.031, 11.046], [7.862, 8.248, 0.984], [9.386, 10.773, 10.226], [10.365, 1.472, 4.662]], "W": [[8.387, 1.969, 1.486], [0.912, 11.066, 8.001], [4.779, 6.124, 1.733]], "Zn": [[6.848, 4.443, 8.471], [5.026, 2.574, 6.228], [9.344, 10.003, 6.993], [0.137, 3.958, 2.579], [7.353, 1.179, 6.248]]}}, "run_times": ["melt and quench on the learned potential PET-MAD-S 1.6 (with VASP's single points, to correct its pressure), 6 runs (97 to 101 atoms): 7,798 to 8,790 s each on 4 vCPUs (AMD EPYC).", "r²SCAN+rVV10 relaxation in VASP, 6 runs (97 to 101 atoms): 924 to 3,893 s each on 16 vCPUs (AMD EPYC, Intel Xeon).", "r²SCAN response to a field in VASP, 4 runs (97 to 101 atoms): 2,451 to 6,318 s each on 16 vCPUs (AMD EPYC, Intel Xeon).", "r²SCAN+rVV10 force constants in VASP, 4 runs (97 to 101 atoms): 928 to 3,127 s each on 16 vCPUs (AMD EPYC, Intel Xeon).", "r²SCAN+rVV10 elastic constants in VASP, 6 runs (97 to 101 atoms): 1,688 to 3,969 s each on 16 vCPUs (AMD EPYC, Intel Xeon).", "HSE06 levels in VASP, 4 runs (97 to 101 atoms): 282 to 401 s each on 16 vCPUs (AMD EPYC, Intel Xeon).", "r²SCAN optical spectrum in VASP, 4 runs (97 to 101 atoms): 633 to 1,868 s each on 16 vCPUs (AMD EPYC, Intel Xeon).", "r²SCAN response to a field in VASP (again, by damped steps, as the Born charges had missed their sum rule) (99 atoms): 6,030 s on 16 vCPUs (AMD EPYC)."]}